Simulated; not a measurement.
{"material": "amorphous Ti₀.₇Si₀.₃O₂ on monolayer MoS₂", "family": "amorphous insulators on monolayer channels", "design": {"channel": "MoS2", "host": "Ti", "guest": "Si", "share": 0.3, "nitrogen": 0}, "what": "one periodic stack of amorphous Ti₀.₇Si₀.₃O₂ and monolayer MoS₂, with two interfaces", "formula": "Mo12Ti28H8O84S24Si12", "method": "A stack is periodic, with one perfect trigonal prismatic sheet of 12 formula units between the two faces of a film of the insulator. The film was melted and quenched alone by the learned potential PET-MAD, with every mass set to 25 u, and four hydrogens on each face, which extra anions balance (two H₂O in an oxide). Restraints kept it within 21 Å, the anions apart, and each hydrogen on an anion near its face. That potential, with D3's dispersion, laid the sheet on the film and set the stack's height. Then r²SCAN+rVV10 relaxed its atoms for up to about eight steps at Γ, and r²SCAN at one other k-point lined up the sheet and the film's middle by the potentials at their atoms. The insulator's edges are medians over 6 cells of the glass alone, which PET-MAD quenched and r²SCAN relaxed. They are from PBE0 with 1/ε∞ of exact exchange, in one snapshot of PET-MAD's zero-point and 300 K vibrations. The sheet is cut from the 2H crystal, as r²SCAN+rVV10 relaxes that. Its edges are the free sheet's in HSE06, each moved as spin–orbit coupling moves r²SCAN's. The code is our DFT code, but for the crystal, the spin–orbit shifts and the glass's ε∞, which are VASP's.", "check_against_measurements": {"summary": "This method failed its check, against 20 barriers for holes by photoemission on MoS₂ and WS₂ of one or more layers. A change of insulator was 1.31 eV off (root mean square), where 0.5 was allowed and predicting no change gives 1.28. The values were 1.0 eV off, and the worst, one each of TiO₂ and ZnO, 2.5 eV. Three changes of channel on silica were 0.95 eV off, against 0.57. Six conduction edges by internal photoemission were from 0.4 eV too low to 1.4 eV too high. These figures are from before hydrogen was tethered to the anions in the melt. The channel's gap, which the barrier for electrons subtracts, is unchecked, as are the density, the permittivity and the bonds.", "properties": {}}, "caveats": ["The barriers rest on the dipoles of the film's faces, which the potential and the assumed amount of hydrogen set, and the standard errors leave that out. The potential feels no long-range field, and nothing keeps a film unpolarised. So a stack's barriers are for the film's middle, between faces whose own can differ by 2 eV. An insulator that is grown on a sheet may meet it quite differently, and its screening of the sheet's gap isn't included.", "A stack has a gap if r²SCAN gives it over 0.3 eV at its one k-point. The others are averaged in, and the mean is unsound if they are the majority.", "By our own rule, a cell is partly crystallised if its cations' strongest Bragg peak is over half a perfect crystal's. Glassy ones have 0.15 to 0.4 of it, and some lie between.", "The hybrid's gaps of these glasses can miss those of real films by about 2 eV either way. Silica's is 9.9 eV against a measured 8.9 (Afanas'ev and Stesmans, 2000).", "The quick quench leaves defects in some films, such as molecules of water, or silicon with under four anions."], "against_photoemission": "This very pair wasn't compared. In the check's TiO₂ on monolayer MoS₂, the barrier for holes is within 0.1 eV of one group's measured value. In the check's TiO₂ on multilayer MoS₂, the barrier for holes is 2.49 eV above one group's measured value. Those two groups' measurements conflict by about 2.5 eV, once the calculated change with thickness is allowed for. This design may miss by another amount.", "this_stack": {"electron_barrier_ev": 0.813, "hole_barrier_ev": 3.002, "r2scan_gap_at_one_k_point_ev": 1.618}, "mean_of_all_stacks": {"electron_barrier_ev": 1.023, "hole_barrier_ev": 2.79, "percent_with_a_gap": 100.0}, "partly_crystallised": false, "strongest_bragg_peak_of_the_cations": 0.221, "closest_pair_across_without_hydrogen": {"atoms": "S–O", "angstrom": 3.02}, "hydrogens_on_no_anion": 0, "oxygens_with_two_or_more_hydrogens": 1, "silicons_with_under_four_anions": 0, "quench_ps": 15.0, "structure_from_learned_potential": {"lattice_angstrom": [[11.0, 0.0, 0.0], [-5.5, 9.526, 0.0], [0.0, 0.0, 25.559]], "sites_fractional": [["Mo", 0.1718, 0.6727, 0.0575], ["S", 0.8386, 0.3401, 0.9972], ["S", 0.8407, 0.3413, 0.1189], ["Mo", 0.3378, 0.0064, 0.0583], ["S", 0.0048, 0.6731, 0.997], ["S", 0.0059, 0.6738, 0.1187], ["Mo", 0.1721, 0.1733, 0.058], ["S", 0.8394, 0.84, 0.997], ["S", 0.8392, 0.8407, 0.1186], ["Mo", 0.3391, 0.5065, 0.0577], ["S", 0.0061, 0.1734, 0.9967], ["S", 0.0051, 0.1737, 0.1185], ["Mo", 0.5065, 0.8401, 0.0575], ["S", 0.1724, 0.5062, 0.9966], ["S", 0.1712, 0.5059, 0.1182], ["Mo", 0.506, 0.3415, 0.0589], ["S", 0.1722, 0.0067, 0.9972], ["S", 0.1714, 0.0064, 0.1191], ["Mo", 0.6731, 0.6735, 0.0578], ["S", 0.3401, 0.3401, 0.9975], ["S", 0.3382, 0.3407, 0.1192], ["Mo", 0.8398, 0.0068, 0.0576], ["S", 0.5062, 0.6731, 0.9968], ["S", 0.5068, 0.6738, 0.1183], ["Mo", 0.674, 0.1738, 0.0586], ["S", 0.3393, 0.8407, 0.9969], ["S", 0.3391, 0.8404, 0.118], ["Mo", 0.8389, 0.5067, 0.0581], ["S", 0.5065, 0.1745, 0.9995], ["S", 0.5054, 0.1733, 0.1192], ["Mo", 0.0053, 0.84, 0.0579], ["S", 0.6719, 0.506, 0.9975], ["S", 0.6735, 0.5083, 0.1192], ["Mo", 0.0054, 0.3396, 0.0574], ["S", 0.6732, 0.0077, 0.9969], ["S", 0.6736, 0.0065, 0.1184], ["O", 0.7096, 0.0015, 0.3317], ["O", 0.8924, 0.6403, 0.4895], ["O", 0.549, 0.7255, 0.5845], ["Ti", 0.2298, 0.3767, 0.8305], ["O", 0.4676, 0.2315, 0.6799], ["Ti", 0.8559, 0.7986, 0.6918], ["O", 0.8255, 0.7329, 0.6249], ["O", 0.4415, 0.1245, 0.5787], ["O", 0.3552, 0.92, 0.248], ["Si", 0.9399, 0.5594, 0.722], ["O", 0.6125, 0.8678, 0.4864], ["O", 0.2809, 0.5156, 0.7658], ["O", 0.5897, 0.9052, 0.2377], ["O", 0.7127, 0.8857, 0.6611], ["O", 0.4998, 0.2066, 0.7841], ["O", 0.9142, 0.1909, 0.7533], ["Ti", 0.4352, 0.8864, 0.4819], ["O", 0.4141, 0.7612, 0.3128], ["Ti", 0.7216, 0.5303, 0.4527], ["Ti", 0.0528, 0.6647, 0.462], ["Si", 0.4189, 0.8156, 0.2543], ["Ti", 0.8848, 0.3135, 0.4548], ["Si", 0.6502, 0.7614, 0.4553], ["O", 0.4461, 0.1689, 0.2918], ["Ti", 0.5999, 0.2429, 0.5215], ["O", 0.7212, 0.2101, 0.8314], ["O", 0.9951, 0.407, 0.5878], ["Ti", 0.0944, 0.1971, 0.7154], ["O", 0.3657, 0.6902, 0.4541], ["O", 0.0664, 0.9127, 0.5428], ["Ti", 0.6347, 0.5688, 0.3373], ["Ti", 0.7474, 0.8998, 0.2854], ["O", 0.7879, 0.962, 0.5644], ["O", 0.0502, 0.3445, 0.8415], ["O", 0.8081, 0.1748, 0.6553], ["Si", 0.314, 0.0109, 0.2876], ["O", 0.5759, 0.979, 0.6051], ["O", 0.8191, 0.8806, 0.4479], ["O", 0.2632, 0.8563, 0.4527], ["O", 0.5418, 0.0766, 0.4887], ["O", 0.4146, 0.5982, 0.6796], ["Ti", 0.8245, 0.0421, 0.5008], ["O", 0.0098, 0.0999, 0.5018], ["O", 0.3527, 0.5347, 0.8659], ["Si", 0.5501, 0.1369, 0.8284], ["O", 0.6218, 0.9976, 0.7383], ["O", 0.6326, 0.6206, 0.4817], ["O", 0.9386, 0.0022, 0.7086], ["O", 0.4423, 0.4202, 0.6117], ["O", 0.795, 0.1283, 0.4229], ["O", 0.7873, 0.6584, 0.3904], ["Si", 0.4891, 0.8788, 0.7718], ["O", 0.5898, 0.4239, 0.3992], ["Ti", 0.4008, 0.5598, 0.5998], ["O", 0.2211, 0.1784, 0.5713], ["O", 0.2395, 0.1026, 0.4752], ["O", 0.6633, 0.7064, 0.289], ["O", 0.3113, 0.3587, 0.4345], ["Ti", 0.5548, 0.2827, 0.3477], ["O", 0.2051, 0.2361, 0.7711], ["O", 0.9189, 0.4623, 0.7728], ["O", 0.7384, 0.3648, 0.4712], ["O", 0.1078, 0.6364, 0.7052], ["O", 0.912, 0.0242, 0.2541], ["O", 0.0519, 0.7965, 0.4113], ["O", 0.5136, 0.9277, 0.4014], ["Si", 0.116, 0.5659, 0.5761], ["O", 0.8827, 0.8953, 0.3329], ["Ti", 0.2326, 0.9706, 0.4061], ["O", 0.2864, 0.9346, 0.3445], ["O", 0.8282, 0.2077, 0.5154], ["O", 0.6824, 0.6916, 0.7253], ["Ti", 0.8337, 0.335, 0.6243], ["O", 0.4918, 0.319, 0.4959], ["Ti", 0.2236, 0.8567, 0.7023], ["Ti", 0.782, 0.0485, 0.704], ["O", 0.247, 0.5942, 0.6139], ["Ti", 0.001, 0.7941, 0.5992], ["O", 0.3138, 0.4852, 0.5333], ["Ti", 0.2414, 0.4968, 0.4739], ["Ti", 0.0528, 0.059, 0.3045], ["O", 0.4864, 0.1666, 0.8815], ["O", 0.2469, 0.258, 0.8746], ["Ti", 0.504, 0.6114, 0.7434], ["Ti", 0.2726, 0.3826, 0.3624], ["O", 0.3325, 0.6832, 0.2156], ["Si", 0.3698, 0.2535, 0.452], ["O", 0.0544, 0.6668, 0.5908], ["Ti", 0.2284, 0.5484, 0.7037], ["O", 0.5204, 0.7542, 0.7879], ["O", 0.8481, 0.4565, 0.6746], ["O", 0.0689, 0.8673, 0.6623], ["O", 0.6662, 0.4401, 0.3066], ["O", 0.2281, 0.1908, 0.6752], ["O", 0.702, 0.3241, 0.5797], ["Ti", 0.4203, 0.7251, 0.382], ["Si", 0.1313, 0.0744, 0.5255], ["O", 0.9106, 0.6874, 0.7313], ["O", 0.9785, 0.5108, 0.4252], ["Si", 0.6637, 0.0601, 0.3812], ["O", 0.1739, 0.016, 0.2713], ["Ti", 0.3645, 0.2351, 0.6209], ["Ti", 0.9251, 0.8542, 0.3968], ["O", 0.5777, 0.7133, 0.3957], ["O", 0.3902, 0.177, 0.3995], ["O", 0.3621, 0.8591, 0.547], ["O", 0.6657, 0.1676, 0.2311], ["O", 0.6517, 0.1961, 0.3637], ["O", 0.4802, 0.9668, 0.8214], ["O", 0.1416, 0.5866, 0.5121], ["Ti", 0.3678, 0.2003, 0.7379], ["Si", 0.6542, 0.8859, 0.6034], ["O", 0.2589, 0.0036, 0.7414], ["Ti", 0.8973, 0.3017, 0.8024], ["O", 0.4769, 0.4301, 0.7638], ["O", 0.4345, 0.4512, 0.3297], ["O", 0.3271, 0.9165, 0.6444], ["O", 0.1005, 0.0241, 0.3793], ["O", 0.2623, 0.5363, 0.3776], ["O", 0.1173, 0.3674, 0.6885], ["O", 0.0655, 0.3517, 0.4584], ["O", 0.3468, 0.806, 0.7368], ["Si", 0.4281, 0.9734, 0.5943], ["O", 0.1347, 0.2441, 0.3217], ["H", 0.3439, 0.6031, 0.2213], ["H", 0.6226, 0.0092, 0.233], ["H", 0.7517, 0.2281, 0.2493], ["H", 0.594, 0.1816, 0.248], ["H", 0.5066, 0.1384, 0.9144], ["H", 0.5653, 0.4356, 0.772], ["H", 0.3914, 0.6239, 0.848], ["H", 0.3165, 0.229, 0.8766]]}, "structure_after_r2scan": {"lattice_angstrom": [[11.0, 0.0, 0.0], [-5.5, 9.526, 0.0], [0.0, 0.0, 25.559]], "sites_fractional": [["Mo", 0.1972, 0.6865, 0.0557], ["S", 0.863, 0.3531, 0.9948], ["S", 0.8651, 0.3537, 0.1172], ["Mo", 0.3628, 0.0194, 0.0562], ["S", 0.0301, 0.6864, 0.9949], ["S", 0.0311, 0.6868, 0.1171], ["Mo", 0.1975, 0.1869, 0.0558], ["S", 0.864, 0.8531, 0.9948], ["S", 0.8638, 0.8534, 0.1171], ["Mo", 0.3637, 0.5199, 0.0555], ["S", 0.0309, 0.1862, 0.9944], ["S", 0.0307, 0.1868, 0.1168], ["Mo", 0.5306, 0.8536, 0.0558], ["S", 0.1971, 0.5199, 0.9942], ["S", 0.1959, 0.5184, 0.116], ["Mo", 0.5305, 0.3545, 0.0565], ["S", 0.1971, 0.02, 0.9947], ["S", 0.1967, 0.0202, 0.1173], ["Mo", 0.6973, 0.6868, 0.0559], ["S", 0.3647, 0.3536, 0.9947], ["S", 0.3632, 0.3539, 0.1172], ["Mo", 0.8643, 0.0199, 0.0557], ["S", 0.5308, 0.6871, 0.9946], ["S", 0.5302, 0.6866, 0.1168], ["Mo", 0.6982, 0.1867, 0.0566], ["S", 0.3638, 0.8537, 0.9946], ["S", 0.3637, 0.8537, 0.1166], ["Mo", 0.8637, 0.5199, 0.0562], ["S", 0.5314, 0.187, 0.997], ["S", 0.5299, 0.1865, 0.1174], ["Mo", 0.0305, 0.8534, 0.056], ["S", 0.697, 0.5199, 0.995], ["S", 0.6976, 0.5209, 0.1174], ["Mo", 0.0303, 0.3528, 0.0553], ["S", 0.6975, 0.0206, 0.9948], ["S", 0.6982, 0.0197, 0.1169], ["O", 0.7021, 0.0011, 0.3306], ["O", 0.8838, 0.634, 0.4935], ["O", 0.542, 0.722, 0.5852], ["Ti", 0.2348, 0.3768, 0.8296], ["O", 0.4587, 0.2292, 0.6796], ["Ti", 0.8472, 0.7933, 0.6937], ["O", 0.8158, 0.7267, 0.6267], ["O", 0.4317, 0.1175, 0.5791], ["O", 0.3509, 0.9161, 0.2494], ["Si", 0.9343, 0.5554, 0.7231], ["O", 0.6025, 0.8594, 0.4873], ["O", 0.274, 0.5141, 0.7663], ["O", 0.5837, 0.8988, 0.2365], ["O", 0.7043, 0.8809, 0.6623], ["O", 0.4981, 0.2061, 0.7821], ["O", 0.9079, 0.1867, 0.7534], ["Ti", 0.4276, 0.88, 0.4828], ["O", 0.4139, 0.7586, 0.3125], ["Ti", 0.7177, 0.5265, 0.4533], ["Ti", 0.0438, 0.6611, 0.465], ["Si", 0.4138, 0.8111, 0.2537], ["Ti", 0.8742, 0.3071, 0.4555], ["Si", 0.6412, 0.7543, 0.456], ["O", 0.4408, 0.1628, 0.2935], ["Ti", 0.5887, 0.2363, 0.5229], ["O", 0.719, 0.2094, 0.8316], ["O", 0.9856, 0.4013, 0.5894], ["Ti", 0.0855, 0.1916, 0.715], ["O", 0.354, 0.6823, 0.4537], ["O", 0.057, 0.9086, 0.5436], ["Ti", 0.6287, 0.5651, 0.3386], ["Ti", 0.7399, 0.8956, 0.2852], ["O", 0.7801, 0.9588, 0.5651], ["O", 0.0516, 0.3384, 0.841], ["O", 0.8035, 0.1686, 0.6549], ["Si", 0.3078, 0.0049, 0.2889], ["O", 0.5679, 0.9748, 0.606], ["O", 0.81, 0.8751, 0.4491], ["O", 0.2591, 0.8531, 0.4533], ["O", 0.5351, 0.0706, 0.4901], ["O", 0.4078, 0.5953, 0.6809], ["Ti", 0.8156, 0.036, 0.5008], ["O", 0.0013, 0.0953, 0.5008], ["O", 0.3536, 0.5363, 0.8652], ["Si", 0.5485, 0.1406, 0.8285], ["O", 0.6123, 0.9969, 0.7378], ["O", 0.6265, 0.6147, 0.4823], ["O", 0.9286, 0.995, 0.7103], ["O", 0.434, 0.4167, 0.6123], ["O", 0.7859, 0.1183, 0.4244], ["O", 0.7841, 0.6564, 0.3907], ["Si", 0.482, 0.8803, 0.7728], ["O", 0.5837, 0.4206, 0.4011], ["Ti", 0.3938, 0.5564, 0.6013], ["O", 0.2148, 0.1774, 0.5695], ["O", 0.2298, 0.0964, 0.4746], ["O", 0.6578, 0.7017, 0.2904], ["O", 0.3023, 0.3539, 0.435], ["Ti", 0.5486, 0.2783, 0.3485], ["O", 0.1991, 0.231, 0.7695], ["O", 0.9205, 0.4599, 0.7737], ["O", 0.7287, 0.3584, 0.4723], ["O", 0.1012, 0.6335, 0.7048], ["O", 0.9042, 0.0158, 0.2538], ["O", 0.0446, 0.7978, 0.4167], ["O", 0.5077, 0.9214, 0.4022], ["Si", 0.1066, 0.5605, 0.578], ["O", 0.8737, 0.8964, 0.3348], ["Ti", 0.2265, 0.9672, 0.4074], ["O", 0.2795, 0.9284, 0.3459], ["O", 0.8234, 0.2045, 0.5157], ["O", 0.6739, 0.6869, 0.7274], ["Ti", 0.8243, 0.3292, 0.6259], ["O", 0.4805, 0.3114, 0.4972], ["Ti", 0.2156, 0.8539, 0.7037], ["Ti", 0.7741, 0.0447, 0.7051], ["O", 0.2388, 0.5894, 0.6153], ["Ti", 0.9907, 0.7892, 0.6006], ["O", 0.3045, 0.4817, 0.5348], ["Ti", 0.2326, 0.4925, 0.4754], ["Ti", 0.0452, 0.0531, 0.3044], ["O", 0.4851, 0.1786, 0.8796], ["O", 0.2649, 0.2625, 0.8705], ["Ti", 0.4956, 0.61, 0.7457], ["Ti", 0.2644, 0.3772, 0.3623], ["O", 0.3232, 0.679, 0.2159], ["Si", 0.3611, 0.2492, 0.4524], ["O", 0.0462, 0.6625, 0.5923], ["Ti", 0.2203, 0.5439, 0.704], ["O", 0.5136, 0.7555, 0.7885], ["O", 0.8402, 0.451, 0.6763], ["O", 0.0598, 0.8639, 0.6631], ["O", 0.6615, 0.4364, 0.3085], ["O", 0.2157, 0.1834, 0.6731], ["O", 0.6931, 0.3176, 0.5807], ["Ti", 0.4123, 0.7193, 0.3813], ["Si", 0.1224, 0.0693, 0.5253], ["O", 0.9031, 0.6819, 0.733], ["O", 0.9666, 0.5111, 0.4266], ["Si", 0.6566, 0.0544, 0.3816], ["O", 0.1677, 0.0095, 0.2722], ["Ti", 0.3548, 0.2304, 0.6211], ["Ti", 0.9181, 0.8529, 0.398], ["O", 0.5692, 0.7059, 0.3965], ["O", 0.3833, 0.1736, 0.4001], ["O", 0.3531, 0.8519, 0.548], ["O", 0.6542, 0.1581, 0.2284], ["O", 0.6457, 0.1932, 0.3671], ["O", 0.4754, 0.9698, 0.8223], ["O", 0.1319, 0.5797, 0.5139], ["Ti", 0.3611, 0.1986, 0.7387], ["Si", 0.6468, 0.8823, 0.6045], ["O", 0.2513, 0.003, 0.7417], ["Ti", 0.8972, 0.2988, 0.8036], ["O", 0.4625, 0.4275, 0.7694], ["O", 0.4282, 0.4424, 0.3315], ["O", 0.3184, 0.9117, 0.6454], ["O", 0.0946, 0.0172, 0.3782], ["O", 0.2552, 0.5318, 0.3755], ["O", 0.1098, 0.363, 0.6887], ["O", 0.0562, 0.3494, 0.4564], ["O", 0.3379, 0.8057, 0.7388], ["Si", 0.4189, 0.9671, 0.5951], ["O", 0.1259, 0.2375, 0.3221], ["H", 0.3509, 0.6093, 0.2119], ["H", 0.6176, 0.0027, 0.2302], ["H", 0.7457, 0.2303, 0.2403], ["H", 0.5854, 0.174, 0.2469], ["H", 0.511, 0.1661, 0.9146], ["H", 0.5454, 0.4298, 0.7835], ["H", 0.3869, 0.6272, 0.849], ["H", 0.3359, 0.2358, 0.8761]]}, "definitions": "The barrier for holes is the channel's valence edge less the insulator's, and that for electrons is the insulator's conduction edge less the channel's. By our own rule, the glass's valence edge passes over one filled level for every 20 anions, which in oxides usually puts it 0.2 to 0.7 eV under the highest, and with nitrogen can put it further. Its conduction edge passes over up to as many empty levels that are spread over fewer than ten atoms.", "run_times": ["r²SCAN and HSE06 on the channel in our DFT code, 2 runs (3 to 12 atoms): 8 to 30 s each on 16 vCPUs (AMD EPYC, Intel Xeon).", "melt, quench and vibrations of the glass with PET-MAD, 6 runs (108 atoms): 1,566 to 6,342 s each on 4 vCPUs (AMD EPYC, Intel Xeon).", "r²SCAN relaxation of the glass in our DFT code, 6 runs (108 atoms): 240 to 844 s each on 16 vCPUs (AMD EPYC, Intel Xeon).", "levels of the glass in our DFT code, once with HSE06 and twice with dielectric-dependent PBE0, 6 runs (108 atoms): 323 to 597 s each on 16 vCPUs (AMD EPYC, Intel Xeon).", "melt and quench of the film with PET-MAD, 16 runs (132 atoms): 2,001 to 2,601 s each on 4 vCPUs (AMD EPYC).", "relaxation of the sheet on the film with PET-MAD and D3, 16 runs (168 atoms): 571 to 911 s each on 4 vCPUs (AMD EPYC).", "r²SCAN+rVV10 relaxation of the stack in our DFT code, 16 runs (168 atoms): 74 to 304 s each on 16 vCPUs (AMD EPYC, Intel Xeon)."]}